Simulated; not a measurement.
{"material": "TiN(001) on B-ended Mo₂B(001) (CuAl₂ structure)", "family": "metal films on borides", "design": {"metal": "TiN(001)", "substrate": "Mo2B(001):B"}, "interface": "TiN(001) on B-ended Mo₂B(001) (CuAl₂ structure)", "metal_structure": "rock salt", "model": "A clean film on a clean face, at 0 K. It is strained to a common cell with at least six of its atoms to a layer, and never to a smaller one or a multiple of that, even where the two lattices match, so it usually meets the face at many different sites. The work of adhesion is the work to part them, or twice the metal's surface energy if that is less. The contact angle follows from it by the Young–Dupré equation.", "method": "r²SCAN+rVV10 with PAW at 450 eV, in the DFT code. The learned potential PET-MAD searched for the face's reconstruction and the film's placing, and DFT relaxed the lowest that it found, with the ceramic's lower half held and the film's outer layers rigid. There is no dipole correction. Each material's crystal and surface energy, and an insulator's band edges, were calculated once beforehand, and aren't among this design's timed runs.", "check_against_measurements": {"summary": "The work of adhesion was compared with published wetting, mostly read at second hand (Samsonov 1973, Passerone 2006 and 2007, and others). Nearly all is of liquid drops, whose works were divided by 0.78, the median ratio of the liquids' measured tensions to the calculated surface energies. On 18 pairs, changes were 1.21 J/m² off, against 1.36 for predicting none. All 18 were calculated to wet fully, though 13 were measured at over 90°, perhaps on oxidised faces. Each value is then twice the metal's surface energy, whatever the substrate. With one disputed pair, Cu on TiB₂, the method is no better than predicting no change. The height is unchecked. Those pairs are all on TiB₂, ZrB₂ and HfB₂, so the other borides are unchecked, as are films of Sb, Bi and compounds.", "properties": {"work of adhesion": {"bar": "missed, with an error in a change of 1.21 J/m² where at most 0.45 was allowed, and 55% of signs right where 80% were needed", "least_change_taken_as_resolved": "1.3 J/m²"}}}, "known_limit": "The work to part is the strained film's, while the metal's surface energy is the unstrained one. The contact angle, the cap on the work of adhesion and any interface energy therefore mix the two, and may be biased where the strain changes the film's area by over 5%, as it does in this cell. The size of that bias wasn't calculated.", "warnings": ["This face's ending names its highest atoms, or an ionic crystal's highest cation, which needn't make up its whole outer plane.", "The film is perfectly ordered, and none of its elements is let gather at a face. Its contact angle is only formal."], "work_of_adhesion_J_per_m2": 2.25, "work_to_part_J_per_m2": 2.25, "work_to_part_before_sides_relax_J_per_m2": 4.03, "work_to_part_by_PET_MAD_J_per_m2": 1.37, "given_back_as_sides_relax_J_per_m2": {"film": 0.92, "ceramic": 0.86}, "contact_angle_degrees": 75, "metal_surface_energy_J_per_m2": 1.78, "ceramic_surface_energy_mean_of_both_faces_J_per_m2": 3.36, "first_layer_above_highest_ceramic_atom_angstrom": 1.36, "first_layer_to_nearest_ceramic_atom": {"N–Mo": {"least_angstrom": 2.34, "mean_angstrom": 2.95, "film_atoms": 13, "film_atoms_near_the_least": 3, "near_means_within_angstrom": 0.35}, "N–B": {"least_angstrom": 1.48, "mean_angstrom": 2.49, "film_atoms": 13, "film_atoms_near_the_least": 3, "near_means_within_angstrom": 0.35}, "Ti–Mo": {"least_angstrom": 2.75, "mean_angstrom": 2.91, "film_atoms": 13, "film_atoms_near_the_least": 12, "near_means_within_angstrom": 0.35}, "Ti–B": {"least_angstrom": 2.15, "mean_angstrom": 2.42, "film_atoms": 13, "film_atoms_near_the_least": 9, "near_means_within_angstrom": 0.35}}, "in_the_top_angstrom_of_a_cell_of_the_bare_face": "2 B and 4 Mo", "area_angstrom2": 122.3, "film_principal_strains": [0.0268, 0.0268], "angle_as_laid_between_film_shortest_in_plane_bond_and_face_shortest_repeat_degrees": 11.3, "k_mesh": [3, 3, 1], "crystals": ["Mo₂B is indexed in I4/mcm, with a = 5.530 Å, c = 4.740 Å, as DFT relaxed it. It started from the Crystallography Open Database's entry 1511240, which PET-MAD relaxed first."], "structure_relaxed_by_PET_MAD": {"cell_angstrom": [[11.06, 0.0, 0.0], [0.0, 11.06, 0.0], [0.0, 0.0, 27.114]], "elements": ["Mo", "Mo", "Mo", "Mo", "Mo", "Mo", "Mo", "Mo", "Mo", "Mo", "Mo", "Mo", "Mo", "Mo", "Mo", "Mo", "B", "B", "B", "B", "B", "B", "B", "B", "Mo", "Mo", "Mo", "Mo", "Mo", "Mo", "Mo", "Mo", "Mo", "Mo", "Mo", "Mo", "Mo", "Mo", "Mo", "Mo", "B", "B", "B", "B", "B", "B", "B", "B", "Mo", "Mo", "Mo", "Mo", "Mo", "Mo", "Mo", "Mo", "Mo", "Mo", "Mo", "Mo", "Mo", "Mo", "Mo", "Mo", "B", "B", "B", "B", "B", "B", "B", "B", "Mo", "Mo", "Mo", "Mo", "Mo", "Mo", "Mo", "Mo", "Mo", "Mo", "Mo", "Mo", "Mo", "Mo", "Mo", "Mo", "B", "B", "B", "B", "B", "B", "B", "B", "Ti", "Ti", "Ti", "Ti", "Ti", "Ti", "Ti", "Ti", "Ti", "Ti", "Ti", "Ti", "Ti", "N", "N", "N", "N", "N", "N", "N", "N", "N", "N", "N", "N", "N", "Ti", "Ti", "Ti", "Ti", "Ti", "Ti", "Ti", "Ti", "Ti", "Ti", "Ti", "Ti", "Ti", "N", "N", "N", "N", "N", "N", "N", "N", "N", "N", "N", "N", "N", "Ti", "Ti", "Ti", "Ti", "Ti", "Ti", "Ti", "Ti", "Ti", "Ti", "Ti", "Ti", "Ti", "N", "N", "N", "N", "N", "N", "N", "N", "N", "N", "N", "N", "N", "Ti", "Ti", "Ti", "Ti", "Ti", "Ti", "Ti", "Ti", "Ti", "Ti", "Ti", "Ti", "Ti", "N", "N", "N", "N", "N", "N", "N", "N", "N", "N", "N", "N", "N"], "positions_angstrom": [[3.636, 0.998, 5.507], [3.636, 6.528, 5.507], [9.166, 0.998, 5.507], [9.166, 6.528, 5.507], [0.992, 1.898, 5.504], [0.992, 7.428, 5.504], [6.522, 1.898, 5.504], [6.522, 7.428, 5.504], [1.894, 4.54, 5.502], [1.894, 10.07, 5.502], [7.424, 4.54, 5.502], [7.424, 10.07, 5.502], [4.539, 3.633, 5.5], [4.539, 9.163, 5.5], [10.069, 3.633, 5.5], [10.069, 9.163, 5.5], [2.765, 2.768, 6.698], [2.765, 8.298, 6.698], [8.295, 2.768, 6.698], [8.295, 8.298, 6.698], [-0.0, 11.059, 6.406], [-0.0, 5.529, 6.406], [5.53, 11.059, 6.406], [5.53, 5.529, 6.406], [0.936, 3.733, 7.783], [0.936, 9.263, 7.783], [6.466, 3.733, 7.783], [6.466, 9.263, 7.783], [3.732, 4.594, 7.783], [3.732, 10.124, 7.783], [9.263, 4.594, 7.783], [9.263, 10.124, 7.783], [4.595, 1.799, 7.784], [4.595, 7.329, 7.784], [10.125, 1.799, 7.784], [10.125, 7.329, 7.784], [1.799, 0.935, 7.784], [1.799, 6.465, 7.784], [7.329, 0.935, 7.784], [7.329, 6.465, 7.784], [2.765, 2.765, 8.983], [2.765, 8.295, 8.983], [8.295, 2.765, 8.983], [8.295, 8.295, 8.983], [0.0, 0.0, 8.982], [0.0, 5.53, 8.982], [5.53, 0.0, 8.982], [5.53, 5.53, 8.982], [3.694, 0.949, 10.148], [3.731, 6.484, 10.226], [9.178, 0.93, 10.124], [9.217, 6.431, 10.214], [0.911, 1.88, 10.123], [0.951, 7.358, 10.17], [6.427, 1.858, 10.17], [6.489, 7.333, 10.277], [1.822, 4.613, 10.203], [1.855, 10.11, 10.13], [7.339, 4.595, 10.272], [7.36, 10.102, 10.18], [4.58, 3.732, 10.223], [4.637, 9.202, 10.185], [10.096, 3.723, 10.229], [10.134, 9.189, 10.12], [-0.023, 0.009, 11.093], [-0.073, 5.502, 11.442], [5.554, -0.022, 11.358], [5.585, 5.563, 11.475], [2.75, 2.776, 11.367], [2.816, 8.29, 11.39], [8.288, 2.805, 11.341], [8.288, 8.248, 11.334], [0.909, 3.677, 12.512], [0.942, 9.365, 12.478], [6.507, 3.615, 12.713], [6.658, 9.27, 12.646], [3.667, 4.615, 12.586], [3.698, 10.182, 12.418], [9.262, 4.371, 12.947], [9.344, 10.087, 12.454], [4.557, 1.809, 12.483], [4.656, 7.451, 12.773], [10.056, 1.722, 12.492], [10.128, 7.394, 12.49], [1.701, 0.916, 12.42], [1.818, 6.501, 12.468], [7.371, 0.926, 12.437], [7.47, 6.503, 13.04], [2.739, 2.703, 13.155], [2.728, 8.344, 13.154], [8.263, 2.324, 13.93], [8.68, 8.493, 13.925], [-0.09, 0.099, 13.894], [0.026, 5.573, 13.225], [5.52, 0.015, 13.179], [5.525, 5.508, 13.155], [18.761, 4.144, 15.316], [12.152, 4.974, 15.278], [9.559, 6.506, 15.137], [16.211, 5.71, 15.249], [13.748, 7.462, 15.314], [11.194, 9.062, 15.243], [8.54, 10.837, 14.991], [17.879, 8.233, 15.335], [15.52, 9.94, 15.177], [13.072, 11.577, 15.202], [10.45, 2.486, 15.164], [17.121, 12.52, 15.108], [14.649, 3.162, 15.303], [16.746, 3.575, 15.344], [9.85, 4.455, 15.257], [18.416, 6.19, 15.285], [14.178, 5.289, 15.318], [11.649, 7.062, 15.442], [8.997, 8.686, 15.384], [17.595, 10.34, 15.379], [15.844, 7.812, 15.277], [13.33, 9.59, 15.442], [10.824, 11.243, 15.369], [8.232, 1.974, 15.385], [15.045, 12.116, 15.409], [12.419, 2.847, 15.386], [8.227, 1.889, 17.382], [12.462, 2.764, 17.398], [9.909, 4.464, 17.413], [16.729, 3.584, 17.418], [14.175, 5.309, 17.429], [11.601, 7.011, 17.432], [9.056, 8.735, 17.392], [18.433, 6.175, 17.419], [15.857, 7.857, 17.432], [13.328, 9.577, 17.426], [10.755, 11.275, 17.344], [17.594, 10.425, 17.411], [15.05, 12.103, 17.417], [18.849, 4.046, 17.397], [12.04, 4.896, 17.384], [9.491, 6.582, 17.367], [16.298, 5.725, 17.388], [13.751, 7.439, 17.404], [11.178, 9.149, 17.373], [8.65, 10.85, 17.35], [17.986, 8.275, 17.405], [15.462, 9.98, 17.374], [12.904, 11.703, 17.363], [10.347, 2.34, 17.354], [17.169, 12.53, 17.366], [14.601, 3.178, 17.392], [18.853, 4.035, 19.501], [12.047, 4.886, 19.501], [9.495, 6.587, 19.501], [16.301, 5.736, 19.501], [13.748, 7.438, 19.501], [11.196, 9.14, 19.501], [8.644, 10.841, 19.501], [18.002, 8.289, 19.501], [15.45, 9.99, 19.501], [12.898, 11.692, 19.501], [10.345, 2.333, 19.501], [17.152, 12.543, 19.501], [14.599, 3.184, 19.501], [16.726, 3.61, 19.502], [9.92, 4.46, 19.502], [18.428, 6.162, 19.502], [14.174, 5.311, 19.502], [11.622, 7.013, 19.502], [9.069, 8.714, 19.502], [17.577, 10.416, 19.502], [15.876, 7.863, 19.502], [13.323, 9.565, 19.502], [10.771, 11.266, 19.502], [8.218, 1.908, 19.502], [15.025, 12.117, 19.502], [12.472, 2.759, 19.502], [8.218, 1.908, 21.614], [12.472, 2.759, 21.614], [9.92, 4.46, 21.614], [16.726, 3.61, 21.614], [14.174, 5.311, 21.614], [11.622, 7.013, 21.614], [9.069, 8.714, 21.614], [18.428, 6.162, 21.614], [15.875, 7.863, 21.614], [13.323, 9.565, 21.614], [10.771, 11.267, 21.614], [17.577, 10.416, 21.614], [15.025, 12.117, 21.614], [18.853, 4.035, 21.614], [12.047, 4.886, 21.614], [9.495, 6.587, 21.614], [16.301, 5.736, 21.614], [13.748, 7.438, 21.614], [11.196, 9.14, 21.614], [8.644, 10.841, 21.614], [18.002, 8.289, 21.614], [15.45, 9.99, 21.614], [12.898, 11.692, 21.614], [10.345, 2.333, 21.614], [17.152, 12.543, 21.614], [14.599, 3.184, 21.614]]}, "structure_relaxed_by_DFT": {"cell_angstrom": [[11.06, 0.0, 0.0], [0.0, 11.06, 0.0], [0.0, 0.0, 27.114]], "elements": ["Mo", "Mo", "Mo", "Mo", "Mo", "Mo", "Mo", "Mo", "Mo", "Mo", "Mo", "Mo", "Mo", "Mo", "Mo", "Mo", "B", "B", "B", "B", "B", "B", "B", "B", "Mo", "Mo", "Mo", "Mo", "Mo", "Mo", "Mo", "Mo", "Mo", "Mo", "Mo", "Mo", "Mo", "Mo", "Mo", "Mo", "B", "B", "B", "B", "B", "B", "B", "B", "Mo", "Mo", "Mo", "Mo", "Mo", "Mo", "Mo", "Mo", "Mo", "Mo", "Mo", "Mo", "Mo", "Mo", "Mo", "Mo", "B", "B", "B", "B", "B", "B", "B", "B", "Mo", "Mo", "Mo", "Mo", "Mo", "Mo", "Mo", "Mo", "Mo", "Mo", "Mo", "Mo", "Mo", "Mo", "Mo", "Mo", "B", "B", "B", "B", "B", "B", "B", "B", "Ti", "Ti", "Ti", "Ti", "Ti", "Ti", "Ti", "Ti", "Ti", "Ti", "Ti", "Ti", "Ti", "N", "N", "N", "N", "N", "N", "N", "N", "N", "N", "N", "N", "N", "Ti", "Ti", "Ti", "Ti", "Ti", "Ti", "Ti", "Ti", "Ti", "Ti", "Ti", "Ti", "Ti", "N", "N", "N", "N", "N", "N", "N", "N", "N", "N", "N", "N", "N", "Ti", "Ti", "Ti", "Ti", "Ti", "Ti", "Ti", "Ti", "Ti", "Ti", "Ti", "Ti", "Ti", "N", "N", "N", "N", "N", "N", "N", "N", "N", "N", "N", "N", "N", "Ti", "Ti", "Ti", "Ti", "Ti", "Ti", "Ti", "Ti", "Ti", "Ti", "Ti", "Ti", "Ti", "N", "N", "N", "N", "N", "N", "N", "N", "N", "N", "N", "N", "N"], "positions_angstrom": [[3.636, 0.998, 5.507], [3.636, 6.528, 5.507], [9.166, 0.998, 5.507], [9.166, 6.528, 5.507], [0.992, 1.898, 5.504], [0.992, 7.428, 5.504], [6.522, 1.898, 5.504], [6.522, 7.428, 5.504], [1.894, 4.54, 5.502], [1.894, 10.07, 5.502], [7.424, 4.54, 5.502], [7.424, 10.07, 5.502], [4.539, 3.633, 5.5], [4.539, 9.163, 5.5], [10.069, 3.633, 5.5], [10.069, 9.163, 5.5], [2.765, 2.768, 6.698], [2.765, 8.298, 6.698], [8.295, 2.768, 6.698], [8.295, 8.298, 6.698], [-0.0, 11.059, 6.406], [-0.0, 5.529, 6.406], [5.53, 11.059, 6.406], [5.53, 5.529, 6.406], [0.936, 3.733, 7.783], [0.936, 9.263, 7.783], [6.466, 3.733, 7.783], [6.466, 9.263, 7.783], [3.732, 4.594, 7.783], [3.732, 10.124, 7.783], [9.263, 4.594, 7.783], [9.263, 10.124, 7.783], [4.595, 1.799, 7.784], [4.595, 7.329, 7.784], [10.125, 1.799, 7.784], [10.125, 7.329, 7.784], [1.799, 0.935, 7.784], [1.799, 6.465, 7.784], [7.329, 0.935, 7.784], [7.329, 6.465, 7.784], [2.765, 2.765, 8.983], [2.765, 8.295, 8.983], [8.295, 2.765, 8.983], [8.295, 8.295, 8.983], [0.0, 0.0, 8.982], [0.0, 5.53, 8.982], [5.53, 0.0, 8.982], [5.53, 5.53, 8.982], [3.703, 0.953, 10.151], [3.736, 6.499, 10.208], [9.185, 0.947, 10.13], [9.223, 6.425, 10.204], [0.931, 1.865, 10.123], [0.963, 7.345, 10.162], [6.431, 1.859, 10.163], [6.486, 7.321, 10.243], [1.824, 4.609, 10.174], [1.85, 10.112, 10.122], [7.325, 4.594, 10.251], [7.346, 10.096, 10.173], [4.563, 3.748, 10.21], [4.619, 9.216, 10.174], [10.102, 3.729, 10.217], [10.122, 9.189, 10.131], [-0.025, 0.003, 11.069], [-0.063, 5.532, 11.417], [5.537, -0.008, 11.348], [5.56, 5.548, 11.422], [2.742, 2.777, 11.344], [2.798, 8.31, 11.355], [8.294, 2.82, 11.319], [8.28, 8.227, 11.305], [0.916, 3.718, 12.483], [0.926, 9.353, 12.463], [6.513, 3.62, 12.694], [6.615, 9.244, 12.576], [3.662, 4.611, 12.597], [3.697, 10.174, 12.447], [9.257, 4.375, 12.886], [9.307, 10.101, 12.439], [4.562, 1.827, 12.484], [4.626, 7.437, 12.693], [10.054, 1.736, 12.472], [10.119, 7.405, 12.499], [1.693, 0.936, 12.427], [1.839, 6.495, 12.476], [7.357, 0.936, 12.437], [7.477, 6.534, 12.945], [2.717, 2.7, 13.168], [2.713, 8.37, 13.166], [8.285, 2.323, 13.903], [8.678, 8.511, 13.901], [-0.106, 0.081, 13.838], [0.013, 5.59, 13.228], [5.534, 0.015, 13.22], [5.545, 5.524, 13.121], [18.776, 4.159, 15.306], [12.148, 4.944, 15.231], [9.591, 6.516, 15.126], [16.219, 5.713, 15.23], [13.752, 7.429, 15.303], [11.212, 9.028, 15.125], [8.534, 10.819, 14.982], [17.884, 8.239, 15.319], [15.509, 9.948, 15.151], [13.076, 11.58, 15.132], [10.46, 2.464, 15.144], [17.144, 12.495, 15.095], [14.654, 3.148, 15.287], [16.757, 3.563, 15.298], [9.851, 4.441, 15.245], [18.42, 6.195, 15.257], [14.194, 5.275, 15.289], [11.672, 7.04, 15.42], [8.998, 8.682, 15.348], [17.597, 10.361, 15.382], [15.856, 7.8, 15.279], [13.332, 9.554, 15.418], [10.816, 11.221, 15.31], [8.252, 1.967, 15.345], [15.034, 12.099, 15.396], [12.451, 2.797, 15.374], [8.251, 1.878, 17.335], [12.474, 2.729, 17.353], [9.927, 4.453, 17.35], [16.747, 3.574, 17.37], [14.19, 5.29, 17.384], [11.6, 7.006, 17.383], [9.076, 8.725, 17.35], [18.438, 6.179, 17.376], [15.861, 7.846, 17.404], [13.324, 9.58, 17.373], [10.769, 11.252, 17.291], [17.59, 10.419, 17.366], [15.056, 12.09, 17.376], [18.856, 4.041, 17.357], [12.053, 4.88, 17.344], [9.501, 6.58, 17.329], [16.303, 5.718, 17.36], [13.756, 7.425, 17.37], [11.191, 9.13, 17.33], [8.652, 10.837, 17.311], [17.991, 8.275, 17.367], [15.459, 9.97, 17.343], [12.913, 11.679, 17.327], [10.362, 2.331, 17.315], [17.172, 12.531, 17.328], [14.612, 3.166, 17.359], [18.862, 4.025, 19.463], [12.056, 4.875, 19.463], [9.503, 6.577, 19.463], [16.31, 5.726, 19.463], [13.757, 7.428, 19.463], [11.205, 9.129, 19.463], [8.652, 10.831, 19.463], [18.011, 8.278, 19.463], [15.459, 9.98, 19.463], [12.906, 11.682, 19.463], [10.354, 2.323, 19.463], [17.16, 12.532, 19.463], [14.608, 3.174, 19.463], [16.735, 3.599, 19.463], [9.929, 4.45, 19.463], [18.436, 6.152, 19.463], [14.183, 5.301, 19.463], [11.63, 7.002, 19.463], [9.078, 8.704, 19.463], [17.586, 10.406, 19.463], [15.884, 7.853, 19.463], [13.332, 9.555, 19.463], [10.78, 11.256, 19.463], [8.227, 1.898, 19.463], [15.033, 12.107, 19.463], [12.481, 2.748, 19.463], [8.227, 1.898, 21.575], [12.481, 2.748, 21.575], [9.929, 4.45, 21.575], [16.735, 3.599, 21.575], [14.183, 5.301, 21.575], [11.63, 7.002, 21.575], [9.078, 8.704, 21.575], [18.436, 6.152, 21.575], [15.884, 7.853, 21.575], [13.332, 9.555, 21.575], [10.779, 11.256, 21.575], [17.586, 10.406, 21.575], [15.033, 12.107, 21.575], [18.862, 4.025, 21.575], [12.056, 4.875, 21.575], [9.503, 6.577, 21.575], [16.31, 5.726, 21.575], [13.757, 7.428, 21.575], [11.205, 9.129, 21.575], [8.652, 10.831, 21.575], [18.011, 8.278, 21.575], [15.459, 9.98, 21.575], [12.906, 11.682, 21.575], [10.354, 2.323, 21.575], [17.16, 12.532, 21.575], [14.608, 3.174, 21.575]]}, "notes_on_the_results": {"warnings": ["The ceramic's top, from which the height is taken, is at its highest B, and 0.67 Å above the bare face's. Of the atoms in its outer 1 Å, 3 of 8 B have risen by 0.62 to 0.67 Å and 4 of 16 Mo have risen by 0.17 to 0.42 Å. The rest have kept their heights within 0.1 Å."]}, "run_times": ["search of a film's placings with PET-MAD (200 atoms): 164 s on 16 vCPUs (Intel Xeon).", "r²SCAN+rVV10 relaxation of a slab, 5 runs (96 to 200 atoms): 80 to 1,147 s each on 16 vCPUs (AMD EPYC, Intel Xeon)."]}